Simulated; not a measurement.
{"reaction": "SiH3(OiPr) → SiH3(OH) + propene", "what": "Loss of an alkene from OiPr in isopropoxysilane, in the gas", "ligands": {"OiPr": "isopropoxo", "OH": "hydroxo"}, "about": "Each species is calculated as one uncharged molecule in vacuum, in its lowest form found, whatever its form in a real solid, liquid or vapour. Molecules are chosen to fill series, and some have never been made.", "series": ["Loss of an alkene from OiPr in MH3(OiPr), in the gas", "Loss of an alkene from X in SiH3X, in the gas", "Loss of an alkene from OiPr in Si(OiPr)Z3, in the gas"], "method": {"program": "The DFT code, in Gaussian basis sets, with all electrons and scalar relativity (X2C).", "structures": "Shapes, conformers and spins were searched with the learned potential OrbMol-v2. The lowest few of each spin were then relaxed in PBE0-D3(BJ), which also gave the harmonic vibrations. That used x2c-TZVPPall on C and H, and the energies' basis on other atoms.", "energies": "Single points on those structures, each with a search for lower electronic states, in x2c-TZVPPall (quadruple zeta from K on) with added diffuse functions, and with no counterpoise correction. Open shells are unrestricted, and so is a singlet where that lowers it. Each species has the spin that is lowest in ωB97M-V, which is the main method. ωB97M(2) is a double hybrid.", "CCSD(T)": "On restricted Hartree–Fock orbitals, in x2c-TZVPPall, plus MP2's change on going to x2c-QZVPPall with added diffuse functions. Hf to Hg instead have cc-pwCVTZ-PP and cc-pwCVQZ-PP, with core potentials. The valence is correlated, with any shells just under it, and the rest is frozen. It isn't extrapolated to a complete basis.", "thermal_terms": "An ideal gas at 1 bar, of rigid rotors with PBE0-D3(BJ)'s unscaled harmonic vibrations. The entropy of modes under about 100 cm⁻¹ is damped by Grimme's formula. Only one conformer counts, so entropies and free energies of floppy molecules are rough. All the methods share these terms, and the spin–orbit shift.", "charges_and_bond_orders": "Intrinsic charges and spin populations come from the DFT code's own form of intrinsic atomic orbitals, and bond orders are Wiberg–Mayer indices in similar orbitals.", "spin_orbit_coupling": "Only degenerate radicals' first-order lowering is counted, from their PBE0 orbitals, or for a free atom from the DFT code's built-in PBE atom."}, "check_against_measurements": "This kind of step is unchecked, as the check had no such case. On 16 measured enthalpies of reductive elimination (of H2, CH4, SiH4 or a halogen, mostly from groups 13 and 14), ωB97M-V is off by a mean of 11 kJ/mol (3.7%), and passes the marks that were set beforehand.", "check_of_the_search": "Of 139 random reactions that were searched again, with 2.5 times the effort and other random starts, 0 of 263 species and 2 of 32 saddles came out over 4 kJ/mol lower. The largest fall in a barrier was 41 kJ/mol (13%). The reaction enthalpies moved by a mean of 0.1 kJ/mol (0.04%). That leaves out 1 whose repeat hadn't ended.", "products_less_reactants": {"enthalpy_at_298_K_kJ_per_mol": {"ωB97M-V": 61.8, "PBE0-D3(BJ)": 70.0, "r²SCAN-D4": 65.2, "ωB97M(2)": 63.5, "CCSD(T)": 58.0}, "agreement": "The 5 values agree on its sign. They span 12 kJ/mol, or 19% of ωB97M-V's.", "its_parts_kJ_per_mol": {"ωB97M-V electronic energy": 72.6, "spin–orbit shift": 0.0, "PBE0-D3(BJ) zero-point energy": -13.9, "heating to 298 K": 3.1}, "PBE0-D3(BJ)_entropy_at_298_K_J_per_mol_K": 163, "ωB97M-V_Gibbs_energy_at_1_bar_kJ_per_mol": {"298 K": 13, "500 K": -21, "700 K": -56}, "D3(BJ)_dispersion's_part_of_PBE0's_value_kJ_per_mol": 9.4}, "barrier": {"path": "One step, in the reactant's spin, in which a hydrogen moves from the alkyl group's second carbon to the ligand's donor atom, whose bond to that group breaks. No other mechanism was searched, and one may be faster.", "search": "It's the lowest found in 16 tries with the learned potential OrbMol-v2, refined in PBE0-D3(BJ). Only the potential's own saddle, which lies close by, was followed downhill to both sides.", "check_against_measurements": "This kind of step is unchecked, as the check had no such case. A check on 9 measured activation energies (of β-hydride elimination from alkyls of B, Al and Ga, and of the decay of SiH4, Si2H6 and GeH4) missed its marks, as only 5 gave a saddle in PBE0. With ωB97M-V added for such saddles, 9 of the same cases give one, and ωB97M-V is off by a mean of 10 kJ/mol (6.3%), and most on Si2H6, whose saddle lies under its products. Its changes between like molecules are 83% off, and too few are clear for a verdict.", "from_the_separate_reactants_to_the_saddle_without_tunnelling": {"enthalpy_at_298_K_kJ_per_mol": {"ωB97M-V": 247.8, "PBE0-D3(BJ)": 241.4, "r²SCAN-D4": 225.5, "ωB97M(2)": 251.0, "CCSD(T)": 255.4}, "agreement": "The 5 values agree on its sign. They span 30 kJ/mol, or 12% of ωB97M-V's.", "its_parts_kJ_per_mol": {"ωB97M-V electronic energy": 268.2, "spin–orbit shift": 0.0, "PBE0-D3(BJ) zero-point energy": -21.2, "heating to 298 K": 0.7}, "PBE0-D3(BJ)_entropy_at_298_K_J_per_mol_K": 5, "ωB97M-V_Gibbs_energy_at_1_bar_kJ_per_mol": {"298 K": 246, "500 K": 245, "700 K": 245}, "D3(BJ)_dispersion's_part_of_PBE0's_value_kJ_per_mol": -0.5}, "saddle_in_PBE0-D3(BJ)": {"imaginary_wavenumber_cm⁻¹": 1536, "breaking": [{"bond": "C–H", "length_Å": 1.279, "order": 0.48}, {"bond": "O–C", "length_Å": 2.086, "order": 0.32}], "forming": [{"bond": "O–H", "length_Å": 1.384, "order": 0.28}], "moving_hydrogen's_intrinsic_charge_e": 0.34, "centre's_intrinsic_charge_e": 0.89, "atoms_Å": "Si 0.000 0.000 0.000; H -0.017 1.498 0.033; H -1.422 -0.453 0.009; H 0.585 -0.401 -1.314; C 2.657 1.453 1.961; C 2.253 0.195 2.615; C 2.971 -1.003 2.492; O 0.863 -0.561 1.256; H 3.273 1.265 1.082; H 1.802 2.070 1.691; H 3.262 2.013 2.685; H 1.466 0.257 3.357; H 2.029 -1.195 1.650; H 2.864 -1.751 3.268; H 3.922 -0.972 1.971"}}, "rates": {"method": "Transition-state theory for this one path, with no tunnelling or recrossing. It's capped where the step or its reverse would outrun the collisions of hard spheres 5 Å across. It's the forward rate alone, in the high-pressure limit, so a small molecule at a reactor's pressure can be far slower, and a surface far faster. The rates aren't checked against measurements, and an error of 10 kJ/mol changes one 8-fold at 300 °C. The methods share their entropies, whose error can be tenfold too, and isn't in the spread.", "200 °C": {"log10_of_the_rate_per_s": {"ωB97M-V": -14.1, "PBE0-D3(BJ)": -13.4, "r²SCAN-D4": -11.7, "ωB97M(2)": -14.5, "CCSD(T)": -15.0}, "spread_across_methods_in_powers_of_ten": 3.3, "in_ωB97M-V": {"set_by": "the saddle", "ΔH_kJ_per_mol": 248, "log10_of_the_prefactor_of_exp(−ΔH/RT)_per_s": 13.3}}, "300 °C": {"log10_of_the_rate_per_s": {"ωB97M-V": -9.3, "PBE0-D3(BJ)": -8.7, "r²SCAN-D4": -7.2, "ωB97M(2)": -9.6, "CCSD(T)": -10.0}, "spread_across_methods_in_powers_of_ten": 2.7, "in_ωB97M-V": {"set_by": "the saddle", "ΔH_kJ_per_mol": 249, "log10_of_the_prefactor_of_exp(−ΔH/RT)_per_s": 13.4}}, "400 °C": {"log10_of_the_rate_per_s": {"ωB97M-V": -5.8, "PBE0-D3(BJ)": -5.4, "r²SCAN-D4": -4.1, "ωB97M(2)": -6.1, "CCSD(T)": -6.4}, "spread_across_methods_in_powers_of_ten": 2.3, "in_ωB97M-V": {"set_by": "the saddle", "ΔH_kJ_per_mol": 249, "log10_of_the_prefactor_of_exp(−ΔH/RT)_per_s": 13.5}}}, "species": [{"species": "SiH3(OiPr)", "name": "isopropoxysilane", "formula": "C3H10OSi", "spin": "singlet", "starts_relaxed": {"by the learned potential": 24, "by DFT, until clearly higher": 2}, "in_PBE0-D3(BJ)": {"bonds_to_the_centre": [{"ligand": "H", "count": 2, "distances_Å": {"Si–H": 1.49}, "bond_order": 0.91, "relaxed_force_constant_N_per_m": 276, "ligand's_intrinsic_charge_e": -0.16}, {"ligand": "H", "count": 1, "distances_Å": {"Si–H": 1.48}, "bond_order": 0.95, "relaxed_force_constant_N_per_m": 290, "ligand's_intrinsic_charge_e": -0.13}, {"ligand": "OiPr", "count": 1, "distances_Å": {"Si–O": 1.64}, "bond_order": 0.8, "relaxed_force_constant_N_per_m": 474, "ligand's_intrinsic_charge_e": -0.44}], "angles_degrees": {"H–Si–H": [108, 110, 111], "H–Si–O": [107, 110, 112]}, "centre's_charge_e": {"intrinsic": 0.9, "Bader": 2.87}, "dipole_moment_D": 1.23, "highest_filled_level_eV": -8.05, "orbital_gap_eV": 7.86, "zero_point_energy_kJ_per_mol": 324.0, "entropy_at_298_K_J_per_mol_K": 359, "strongest_harmonic_infrared_bands_[cm⁻¹,km/mol]": [[958, 118], [976, 233], [1064, 146], [1163, 122], [2195, 233]], "atoms_Å": "Si 0.000 0.000 0.000; H -0.962 0.465 1.038; H -0.078 -1.486 -0.055; H -0.351 0.562 -1.323; C 3.089 1.495 1.833; C 2.142 0.338 1.609; C 2.849 -1.001 1.637; O 1.512 0.532 0.347; H 3.850 1.509 1.051; H 2.551 2.442 1.807; H 3.587 1.402 2.801; H 1.373 0.353 2.396; H 2.150 -1.821 1.464; H 3.329 -1.162 2.604; H 3.615 -1.034 0.859"}}, {"species": "SiH3(OH)", "name": "hydroxysilane", "formula": "H4OSi", "spin": "singlet", "starts_relaxed": {"by the learned potential": 24, "by DFT, until clearly higher": 3}, "in_PBE0-D3(BJ)": {"bonds_to_the_centre": [{"ligand": "H", "count": 3, "distances_Å": {"Si–H": 1.479}, "bond_order": 0.94, "relaxed_force_constant_N_per_m": 291, "ligand's_intrinsic_charge_e": -0.13}, {"ligand": "OH", "count": 1, "distances_Å": {"Si–O": 1.649}, "bond_order": 0.8, "relaxed_force_constant_N_per_m": 463, "ligand's_intrinsic_charge_e": -0.46}], "angles_degrees": {"H–Si–H": [108, 110], "H–Si–O": [106, 112]}, "centre's_charge_e": {"intrinsic": 0.92, "Bader": 2.87}, "dipole_moment_D": 1.28, "highest_filled_level_eV": -8.76, "orbital_gap_eV": 8.26, "zero_point_energy_kJ_per_mol": 100.8, "entropy_at_298_K_J_per_mol_K": 258, "strongest_harmonic_infrared_bands_[cm⁻¹,km/mol]": [[196, 96], [846, 185], [986, 173], [2205, 253], [2254, 96]], "atoms_Å": "Si 0.000 0.000 0.000; H -0.034 -1.278 -0.745; H -1.348 0.300 0.552; H 0.952 -0.102 1.139; O 0.478 1.142 -1.089; H 0.560 2.045 -0.787"}}, {"species": "propene", "name": "propene", "formula": "C3H6", "smiles": "C=CC", "spin": "singlet"}], "run_times": ["search over shapes, conformers and spins, with the learned potential OrbMol-v2, 3 runs (6 to 15 atoms): 11 to 22 s each on 4 vCPUs (AMD EPYC).", "PBE0-D3(BJ) relaxations and vibrations, in the DFT code, 3 runs (6 to 15 atoms): 12 to 42 s each on 4 vCPUs (AMD EPYC).", "single points in four functionals, with PBE0's charges and bond orders, in the DFT code, 4 runs (6 to 15 atoms): 20 to 89 s each on 4 vCPUs (AMD EPYC).", "CCSD(T) in a triple-zeta basis, and MP2 in a quadruple-zeta one, in the DFT code, 2 runs (15 atoms): 48 to 50 s each on 16 vCPUs (AMD EPYC).", "CCSD(T) in a triple-zeta basis, and MP2 in a quadruple-zeta one, in the DFT code (6 atoms): 5 s on 4 vCPUs (AMD EPYC).", "CCSD(T) in a triple-zeta basis, and MP2 in a quadruple-zeta one, in the DFT code (9 atoms): 7 s on 8 vCPUs (AMD EPYC).", "search for the saddle point, with the learned potential OrbMol-v2 (15 atoms): 106 s on 4 vCPUs (AMD EPYC).", "PBE0-D3(BJ) saddle search and vibrations, in the DFT code (15 atoms): 88 s on 4 vCPUs (AMD EPYC)."]}